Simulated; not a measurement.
{"material": "NiZn on AlGaN₂(0001)", "family": "contacts to nitride semiconductors", "design": {"semiconductor": "AlGaN2", "face": "(0001)", "contact": "NiZn"}, "name": "NiZn on AlGaN₂(0001)", "semiconductor": "AlGaN2", "semiconductor_face": "(0001)", "contact": "NiZn", "contact_structure": "relaxed from COD 1538139", "contact_space_group": "P4/mmm", "spin": "none, so any magnetic order is left out", "terminating_element": null, "segregated_element": null, "method": "Periodic cells of alternating semiconductor and contact, each with two interfaces and its own orientation of the contact, which takes the strain. The learned potential PET-MAD chose each cell's endings and arrangement. Our DFT code then relaxed all but the semiconductor's middle in r²SCAN (PAW, 480 eV). A barrier joins r²SCAN's Fermi level to the bulk's HSE06 band edges through the electrostatic potential in that middle, with spin–orbit coupling in the valence edge. It is the named face's, and the interface energy is the mean of that face's and the opposite one's. The interface energy is against the bulk semiconductor and the strained contact, whose strain energy is the learned potential's, at the chemical potentials given, which are in the middle of any range that is left free, and against the pure element for any added atoms. That with no reservoir has each cell at the potentials that favour it least, of those that the two crystals allow with the difference between the two mixed elements held as given. A relaxation has settled once its forces are under 0.12 eV/Å and the next step promises under 0.03 eV, or once they are under 0.35 eV/Å and two steps have gained under 0.03 eV.", "check_against_measurements": {"summary": "This method failed its comparison with measurements on such contacts. Against published electron barriers of 13 contacts on GaN and AlN, it was 1.16 eV off (root mean square), though studies of n-type and p-type layers differ by more than that among themselves. Within one study, the difference between two contacts was 1.00 eV off, which is worse than the 0.42 eV of predicting none. AlGaN₂, BN, most compounds and interface energies are unchecked. That comparison came before the search was made to favour stoichiometric faces, and a rerun of most of its cases was still worse than predicting none. The calculated gaps of GaN and AlN are 3.15 and 5.61 eV, against a measured 3.43 (Liu et al., MRS Proceedings) and 6.02 (Physical Review B 82, 075208, 2010). So these values are this method's, and aren't known to be a real contact's.", "properties": {}}, "notes": ["across this face the ordered alloy is a stack of pure planes, and each face is tried with only three of its four endings, so which parent compound's layer the contact meets, and a surplus of up to a plane, needn't be a preference", "on this polar face the barrier is rough, as the potential's slope in the semiconductor's middle is followed in a straight line to the face", "every interface is clean and at 0 K; the search lets the outer 3 to 4 Å of each crystal mix, which for a reactive metal can take up most or all of the contact, as that may be only 11 Å thick", "the search is short and can miss the lowest arrangement, and the barriers have no image lowering or band bending", "the k-mesh is shifted to leave out the zone's centre, so states at a band's very edge aren't sampled; a negative barrier means that the Fermi level lies in the band, and its size is rough", "VASP supplied the band edges' small steps from the k-mesh to the true extrema, and the spin–orbit shift", "the two mixed elements' chemical potentials differ as the energies of formation of AlN and GaN do, or as nearly as the contact allows", "in choosing the cells, any more or less N than a stoichiometric face has was priced at whichever end of the semiconductor's range of chemical potentials favours it least", "AlGaN₂ is an ordered crystal, which stands for the alloy with equal parts", "the search could add or remove outer atoms, so the element that meets the contact needn't be the one that usually ends this face"], "electron_barrier_eV": 1.62, "hole_barrier_eV": 2.57, "hse06_band_gap_eV": 4.18, "interface_energy_J_per_m2": 1.52, "interface_energy_with_no_reservoir_J_per_m2": 1.71, "values_are": "means over the cells", "cells_without_a_result": 0, "barrier_standard_error_eV": 0.19, "barrier_standard_error_is": "from these cells' scatter", "chemical_potentials_against_the_elements_eV": {"Al": -2.6, "Ga": -0.65, "N": -0.65, "Ni": -0.25, "Zn": -0.25}, "cells": [{"contact_face": "(001)", "contact_strains_percent": [2.3, 1.3], "area_angstrom2": 60.0, "formula": "Al28Ga35N63Ni33Zn40", "electron_barrier_eV": 2.01, "hole_barrier_eV": 2.17, "interface_energy_J_per_m2": 1.44, "rough_electron_barrier_at_the_opposite_face_eV": 2.32, "k_mesh": [6, 2, 1], "largest_force_eV_per_angstrom": 0.084, "relaxation_settled": true, "thickest_mixed_layer_angstrom": 0.0, "contact_atoms": 73, "contact_atoms_over_3.6_angstrom_from_the_semiconductors": 56, "structure_from_the_learned_potential": {"lattice_angstrom": [[0.0, 5.448, 0.0], [-11.009, -2.724, 0.0], [-4.087, 1.392, 37.972]], "species": ["Zn", "Zn", "Zn", "Zn", "Zn", "Zn", "Zn", "Zn", "Ni", "Ni", "Ni", "Ni", "Ni", "Ni", "Ni", "Ni", "Zn", "Zn", "Zn", "Zn", "Zn", "Zn", "Zn", "Zn", "N", "N", "N", "N", "N", "N", "N", "Ga", "Ga", "Ga", "Ga", "Ga", "Ga", "Ga", "N", "N", "N", "N", "N", "N", "N", "Al", "Al", "Al", "Al", "Al", "Al", "Al", "N", "N", "N", "N", "N", "N", "N", "Ga", "Ga", "Ga", "Ga", "Ga", "Ga", "Ga", "N", "N", "N", "N", "N", "N", "N", "Al", "Al", "Al", "Al", "Al", "Al", "Al", "N", "N", "N", "N", "N", "N", "N", "Ga", "Ga", "Ga", "Ga", "Ga", "Ga", "Ga", "N", "N", "N", "N", "N", "N", "N", "Al", "Al", "Al", "Al", "Al", "Al", "Al", "N", "N", "N", "N", "N", "N", "N", "Ga", "Ga", "Ga", "Ga", "Ga", "Ga", "Ga", "N", "N", "N", "N", "N", "N", "N", "Al", "Al", "Al", "Al", "Al", "Al", "Al", "N", "N", "N", "N", "N", "N", "N", "Ga", "Ga", "Ga", "Ga", "Ga", "Ga", "Ga", "Ni", "Zn", "Zn", "Zn", "Zn", "Zn", "Zn", "Zn", "Zn", "Ni", "Ni", "Ni", "Ni", "Ni", "Ni", "Ni", "Ni", "Zn", "Zn", "Zn", "Zn", "Zn", "Zn", "Zn", "Zn", "Ni", "Ni", "Ni", "Ni", "Ni", "Ni", "Ni", "Ni", "Zn", "Zn", "Zn", "Zn", "Zn", "Zn", "Zn", "Zn", "Ni", "Ni", "Ni", "Ni", "Ni", "Ni", "Ni", "Ni"], "cartesian_positions_angstrom": [[-6.332, 0.062, -15.653], [-9.094, 0.06, -15.638], [-3.568, 0.061, -15.602], [-0.833, 2.784, -15.567], [-0.826, 0.06, -15.563], [-9.082, 2.784, -15.589], [-3.579, 2.784, -15.559], [-6.333, 2.784, -15.587], [-7.708, -1.24, -14.066], [-7.708, 1.358, -14.063], [-4.963, 4.204, -14.053], [-4.965, 1.363, -14.049], [-10.445, -1.281, -14.034], [-10.442, 1.397, -14.034], [-2.209, 4.161, -14.02], [-2.212, 1.403, -14.02], [-6.352, 2.798, -12.523], [-8.939, 2.795, -12.48], [-3.74, 2.795, -12.467], [-0.643, 0.062, -12.436], [-6.327, 0.054, -12.445], [-0.992, 2.785, -12.432], [-9.176, 0.057, -12.436], [-3.47, 0.059, -12.428], [-7.871, 2.73, -10.613], [-4.707, 2.729, -10.591], [-0.02, -0.001, -10.515], [-1.553, 2.722, -10.503], [-6.293, -0.016, -10.479], [-3.16, -0.008, -10.477], [-9.425, -0.01, -10.478], [-6.289, 1.804, -9.879], [-9.445, 1.805, -9.86], [-7.86, -0.929, -9.853], [-3.134, 1.806, -9.853], [-4.723, -0.928, -9.848], [-1.584, 4.528, -9.837], [-10.998, -0.921, -9.837], [-6.291, 1.822, -7.92], [-9.433, 1.82, -7.903], [-3.146, 1.819, -7.896], [-7.862, -0.916, -7.894], [-4.72, -0.914, -7.891], [-1.574, 4.539, -7.882], [-11.006, -0.91, -7.882], [-6.291, -0.001, -7.329], [-9.433, -0.001, -7.321], [-3.148, -0.001, -7.318], [-4.719, 2.724, -7.318], [-7.863, 2.724, -7.318], [-1.571, 2.723, -7.313], [-0.0, 5.447, -7.314], [-9.435, 0.002, -5.428], [-6.292, 0.003, -5.434], [-7.863, 2.723, -5.428], [-3.148, 0.001, -5.426], [-4.721, 2.722, -5.427], [0.001, -0.001, -5.423], [-1.575, 2.723, -5.422], [-11.008, -0.907, -4.761], [-7.863, -0.907, -4.763], [-9.436, 1.816, -4.759], [-4.721, -0.907, -4.762], [-6.292, 1.815, -4.759], [-1.574, 4.54, -4.76], [-3.147, 1.816, -4.759], [-11.009, -0.908, -2.798], [-7.864, -0.908, -2.798], [-9.436, 1.816, -2.798], [-4.718, -0.908, -2.798], [-6.291, 1.816, -2.798], [-1.573, 4.54, -2.798], [-3.145, 1.816, -2.798], [-9.436, 0.0, -2.226], [-6.291, 0.0, -2.226], [-7.864, 2.724, -2.226], [-3.145, 0.0, -2.226], [-4.718, 2.724, -2.226], [0.0, 0.0, -2.226], [-1.573, 2.724, -2.226], [-9.436, 0.0, -0.334], [-6.291, 0.0, -0.334], [-7.864, 2.724, -0.334], [-3.145, 0.0, -0.334], [-4.718, 2.724, -0.334], [0.0, 0.0, -0.334], [-1.573, 2.724, -0.334], [-11.009, -0.908, 0.334], [-7.864, -0.908, 0.334], [-9.436, 1.816, 0.334], [-4.718, -0.908, 0.334], [-6.291, 1.816, 0.334], [-1.573, 4.54, 0.334], [-3.145, 1.816, 0.334], [-11.009, -0.908, 2.3], [-7.864, -0.908, 2.3], [-9.436, 1.816, 2.3], [-4.718, -0.908, 2.3], [-6.291, 1.816, 2.3], [-1.573, 4.54, 2.3], [-3.145, 1.816, 2.3], [-9.436, 0.0, 2.872], [-6.291, 0.0, 2.872], [-7.864, 2.724, 2.872], [-3.145, 0.0, 2.872], [-4.718, 2.724, 2.872], [0.0, 0.0, 2.872], [-1.573, 2.724, 2.872], [-9.437, 0.0, 4.771], [-6.292, 0.002, 4.776], [-7.863, 2.725, 4.775], [-3.148, 0.0, 4.771], [-4.721, 2.725, 4.775], [-0.001, 0.0, 4.767], [-1.574, 2.724, 4.767], [-11.011, -0.909, 5.424], [-7.865, -0.906, 5.427], [-9.44, 1.817, 5.423], [-4.718, -0.906, 5.427], [-6.292, 1.818, 5.43], [-1.572, 4.539, 5.423], [-3.143, 1.817, 5.423], [-3.143, 1.816, 7.392], [-9.439, 1.816, 7.392], [-1.57, 4.538, 7.391], [-0.002, 1.814, 7.391], [-7.863, -0.906, 7.407], [-4.719, -0.905, 7.407], [-6.29, 1.818, 7.417], [-6.291, -0.001, 7.96], [-4.705, 2.724, 7.951], [-7.876, 2.724, 7.951], [-3.134, 0.003, 7.952], [-9.448, 0.003, 7.952], [-1.571, 2.724, 7.958], [-0.002, 0.0, 7.958], [-3.122, 0.002, 9.85], [-9.464, 0.003, 9.85], [-1.574, 2.722, 9.858], [-0.003, -0.002, 9.858], [-4.692, 2.724, 9.864], [-7.891, 2.725, 9.864], [-6.294, -0.001, 9.877], [-6.292, 1.884, 10.479], [-4.648, -0.919, 10.508], [-7.939, -0.918, 10.508], [-0.021, 1.805, 10.557], [-1.556, 4.528, 10.558], [-3.123, 1.798, 10.582], [-9.462, 1.799, 10.582], [-6.294, 0.041, 11.946], [-2.089, 1.456, 13.029], [-10.497, 1.454, 13.03], [-4.707, 1.475, 13.04], [-7.885, 1.473, 13.04], [-10.481, -1.252, 13.076], [-2.102, 4.197, 13.079], [-4.767, 4.132, 13.158], [-7.823, -1.316, 13.156], [-6.295, 0.141, 14.497], [-6.295, 2.771, 14.553], [-3.453, 2.808, 14.685], [-9.134, 2.809, 14.687], [-3.447, 0.103, 14.71], [-9.141, 0.101, 14.713], [-0.786, 2.824, 14.722], [-0.788, 0.103, 14.721], [-7.645, -1.269, 16.133], [-4.942, 4.179, 16.13], [-7.657, 1.453, 16.16], [-4.929, 1.453, 16.16], [-2.151, 4.177, 16.272], [-10.434, -1.272, 16.279], [-2.145, 1.46, 16.281], [-10.442, 1.461, 16.282], [-6.292, 0.086, 17.702], [-9.001, 0.09, 17.746], [-0.787, 2.819, 17.822], [-3.586, 2.821, 17.744], [-6.292, 2.819, 17.719], [-8.997, 2.816, 17.75], [-0.793, 0.089, 17.822], [-3.583, 0.086, 17.742], [-4.938, 4.179, 19.289], [-7.636, -1.268, 19.287], [-10.383, -1.271, 19.293], [-2.208, 1.454, 19.293], [-4.945, 1.451, 19.283], [-7.64, 1.451, 19.293], [-10.382, 1.454, 19.305], [-2.203, 4.177, 19.307], [-6.285, 0.084, 20.856], [-9.016, 0.076, 20.836], [-0.79, 2.799, 20.806], [-3.572, 2.805, 20.838], [-6.285, 2.819, 20.854], [-9.015, 2.828, 20.833], [-0.79, 0.105, 20.805], [-3.571, 0.099, 20.839]]}, "structure_relaxed_in_r2scan": {"lattice_angstrom": [[0.0, 5.448, 0.0], [-11.009, -2.724, 0.0], [-4.09, 1.424, 37.993]], "species": ["Zn", "Zn", "Zn", "Zn", "Zn", "Zn", "Zn", "Zn", "Ni", "Ni", "Ni", "Ni", "Ni", "Ni", "Ni", "Ni", "Zn", "Zn", "Zn", "Zn", "Zn", "Zn", "Zn", "Zn", "N", "N", "N", "N", "N", "N", "N", "Ga", "Ga", "Ga", "Ga", "Ga", "Ga", "Ga", "N", "N", "N", "N", "N", "N", "N", "Al", "Al", "Al", "Al", "Al", "Al", "Al", "N", "N", "N", "N", "N", "N", "N", "Ga", "Ga", "Ga", "Ga", "Ga", "Ga", "Ga", "N", "N", "N", "N", "N", "N", "N", "Al", "Al", "Al", "Al", "Al", "Al", "Al", "N", "N", "N", "N", "N", "N", "N", "Ga", "Ga", "Ga", "Ga", "Ga", "Ga", "Ga", "N", "N", "N", "N", "N", "N", "N", "Al", "Al", "Al", "Al", "Al", "Al", "Al", "N", "N", "N", "N", "N", "N", "N", "Ga", "Ga", "Ga", "Ga", "Ga", "Ga", "Ga", "N", "N", "N", "N", "N", "N", "N", "Al", "Al", "Al", "Al", "Al", "Al", "Al", "N", "N", "N", "N", "N", "N", "N", "Ga", "Ga", "Ga", "Ga", "Ga", "Ga", "Ga", "Ni", "Zn", "Zn", "Zn", "Zn", "Zn", "Zn", "Zn", "Zn", "Ni", "Ni", "Ni", "Ni", "Ni", "Ni", "Ni", "Ni", "Zn", "Zn", "Zn", "Zn", "Zn", "Zn", "Zn", "Zn", "Ni", "Ni", "Ni", "Ni", "Ni", "Ni", "Ni", "Ni", "Zn", "Zn", "Zn", "Zn", "Zn", "Zn", "Zn", "Zn", "Ni", "Ni", "Ni", "Ni", "Ni", "Ni", "Ni", "Ni"], "cartesian_positions_angstrom": [[-6.337, 0.066, -15.643], [-9.098, 0.063, -15.625], [-3.569, 0.061, -15.573], [-0.831, 2.787, -15.536], [-0.828, 0.06, -15.533], [-9.088, 2.784, -15.576], [-3.584, 2.786, -15.533], [-6.344, 2.783, -15.58], [-7.712, -1.244, -14.06], [-7.716, 1.368, -14.05], [-4.976, 4.197, -14.042], [-4.977, 1.375, -14.036], [-10.442, -1.281, -14.014], [-10.438, 1.402, -14.007], [-2.212, 4.156, -13.992], [-2.215, 1.413, -13.993], [-6.368, 2.8, -12.534], [-8.937, 2.798, -12.471], [-3.761, 2.796, -12.454], [-0.647, 0.063, -12.429], [-6.333, 0.054, -12.448], [-0.991, 2.787, -12.418], [-9.168, 0.056, -12.433], [-3.483, 0.058, -12.428], [-7.876, 2.733, -10.602], [-4.694, 2.731, -10.571], [-0.028, 0.002, -10.502], [-1.542, 2.724, -10.487], [-6.292, -0.011, -10.48], [-3.164, -0.004, -10.473], [-9.42, -0.006, -10.473], [-6.286, 1.806, -9.889], [-9.45, 1.806, -9.863], [-7.858, -0.923, -9.856], [-3.125, 1.806, -9.852], [-4.724, -0.921, -9.851], [-1.59, 4.53, -9.838], [-10.992, -0.919, -9.836], [-6.291, 1.824, -7.915], [-9.435, 1.821, -7.894], [-3.144, 1.819, -7.884], [-7.861, -0.914, -7.885], [-4.721, -0.912, -7.881], [-1.576, 4.54, -7.87], [-11.004, -0.909, -7.87], [-6.291, 0.001, -7.329], [-9.432, -0.0, -7.32], [-3.149, -0.0, -7.316], [-4.718, 2.725, -7.32], [-7.862, 2.725, -7.321], [-1.57, 2.724, -7.312], [-0.0, 5.448, -7.313], [-9.434, 0.002, -5.422], [-6.291, 0.004, -5.428], [-7.862, 2.723, -5.424], [-3.147, 0.001, -5.419], [-4.72, 2.723, -5.423], [0.002, -0.002, -5.417], [-1.573, 2.723, -5.416], [-11.007, -0.908, -4.762], [-7.862, -0.907, -4.765], [-9.434, 1.816, -4.76], [-4.72, -0.908, -4.764], [-6.291, 1.816, -4.761], [-1.573, 4.54, -4.761], [-3.147, 1.816, -4.761], [-11.009, -0.908, -2.798], [-7.864, -0.908, -2.798], [-9.436, 1.816, -2.798], [-4.718, -0.908, -2.798], [-6.291, 1.816, -2.798], [-1.573, 4.54, -2.798], [-3.145, 1.816, -2.798], [-9.436, 0.0, -2.226], [-6.291, 0.0, -2.226], [-7.864, 2.724, -2.226], [-3.145, 0.0, -2.226], [-4.718, 2.724, -2.226], [0.0, 0.0, -2.226], [-1.573, 2.724, -2.226], [-9.436, 0.0, -0.334], [-6.291, 0.0, -0.334], [-7.864, 2.724, -0.334], [-3.145, 0.0, -0.334], [-4.718, 2.724, -0.334], [0.0, 0.0, -0.334], [-1.573, 2.724, -0.334], [-11.009, -0.908, 0.334], [-7.864, -0.908, 0.334], [-9.436, 1.816, 0.334], [-4.718, -0.908, 0.334], [-6.291, 1.816, 0.334], [-1.573, 4.54, 0.334], [-3.145, 1.816, 0.334], [-11.009, -0.908, 2.3], [-7.864, -0.908, 2.3], [-9.436, 1.816, 2.3], [-4.718, -0.908, 2.3], [-6.291, 1.816, 2.3], [-1.573, 4.54, 2.3], [-3.145, 1.816, 2.3], [-9.436, 0.0, 2.872], [-6.291, 0.0, 2.872], [-7.864, 2.724, 2.872], [-3.145, 0.0, 2.872], [-4.718, 2.724, 2.872], [0.0, 0.0, 2.872], [-1.573, 2.724, 2.872], [-9.436, -0.007, 4.765], [-6.29, -0.004, 4.768], [-7.862, 2.718, 4.768], [-3.145, -0.007, 4.765], [-4.718, 2.718, 4.768], [-0.0, -0.007, 4.761], [-1.572, 2.717, 4.762], [-11.01, -0.917, 5.428], [-7.864, -0.913, 5.429], [-9.44, 1.809, 5.426], [-4.717, -0.914, 5.43], [-6.29, 1.81, 5.433], [-1.57, 4.531, 5.429], [-3.141, 1.809, 5.427], [-3.139, 1.801, 7.385], [-9.44, 1.801, 7.384], [-1.569, 4.521, 7.385], [-0.001, 1.796, 7.384], [-7.862, -0.92, 7.394], [-4.717, -0.92, 7.394], [-6.289, 1.802, 7.405], [-6.289, -0.019, 7.971], [-4.702, 2.708, 7.96], [-7.876, 2.708, 7.958], [-3.133, -0.015, 7.962], [-9.446, -0.015, 7.961], [-1.567, 2.706, 7.975], [-0.003, -0.018, 7.974], [-3.12, -0.03, 9.845], [-9.458, -0.03, 9.843], [-1.564, 2.69, 9.862], [-0.003, -0.035, 9.862], [-4.683, 2.696, 9.858], [-7.893, 2.697, 9.856], [-6.288, -0.031, 9.868], [-6.288, 1.859, 10.484], [-4.645, -0.948, 10.534], [-7.931, -0.947, 10.525], [-0.01, 1.77, 10.594], [-1.557, 4.496, 10.592], [-3.115, 1.762, 10.602], [-9.46, 1.762, 10.601], [-6.294, 0.044, 11.94], [-2.141, 1.504, 13.031], [-10.456, 1.504, 13.028], [-4.738, 1.508, 13.034], [-7.859, 1.506, 13.023], [-10.525, -1.198, 13.086], [-2.068, 4.248, 13.085], [-4.746, 4.191, 13.158], [-7.848, -1.258, 13.156], [-6.301, 0.172, 14.509], [-6.302, 2.815, 14.536], [-3.448, 2.847, 14.673], [-9.145, 2.844, 14.669], [-3.435, 0.134, 14.726], [-9.157, 0.136, 14.723], [-0.785, 2.867, 14.718], [-0.798, 0.141, 14.719], [-7.656, -1.24, 16.13], [-4.947, 4.208, 16.124], [-7.666, 1.495, 16.151], [-4.929, 1.496, 16.148], [-2.157, 4.205, 16.291], [-10.434, -1.242, 16.293], [-2.142, 1.503, 16.294], [-10.448, 1.502, 16.293], [-6.297, 0.126, 17.694], [-8.997, 0.129, 17.762], [-0.784, 2.854, 17.853], [-3.603, 2.854, 17.766], [-6.297, 2.851, 17.728], [-8.992, 2.847, 17.774], [-0.8, 0.123, 17.851], [-3.6, 0.123, 17.749], [-4.952, 4.217, 19.314], [-7.63, -1.232, 19.313], [-10.379, -1.238, 19.322], [-2.226, 1.487, 19.318], [-4.962, 1.481, 19.316], [-7.632, 1.48, 19.328], [-10.377, 1.488, 19.337], [-2.219, 4.211, 19.331], [-6.288, 0.114, 20.921], [-9.019, 0.109, 20.884], [-0.8, 2.835, 20.84], [-3.584, 2.841, 20.885], [-6.287, 2.857, 20.915], [-9.009, 2.863, 20.881], [-0.8, 0.138, 20.839], [-3.578, 0.131, 20.885]]}}, {"contact_face": "(001)", "contact_strains_percent": [1.3, -2.5], "area_angstrom2": 42.8, "formula": "Al20Ga25N45Ni26Zn30", "electron_barrier_eV": 1.64, "hole_barrier_eV": 2.54, "interface_energy_J_per_m2": 1.51, "rough_electron_barrier_at_the_opposite_face_eV": 2.3, "k_mesh": [6, 4, 1], "largest_force_eV_per_angstrom": 0.109, "relaxation_settled": true, "thickest_mixed_layer_angstrom": 0.0, "contact_atoms": 56, "contact_atoms_over_3.6_angstrom_from_the_semiconductors": 42, "structure_from_the_learned_potential": {"lattice_angstrom": [[0.0, 5.448, 0.0], [-7.864, -2.724, 0.0], [3.663, -1.374, 38.642]], "species": ["Zn", "Zn", "Zn", "Zn", "Zn", "Zn", "Ni", "Ni", "Ni", "Ni", "Ni", "Ni", "Zn", "Zn", "Zn", "Zn", "Zn", "Zn", "N", "N", "N", "N", "N", "Ga", "Ga", "Ga", "Ga", "Ga", "N", "N", "N", "N", "N", "Al", "Al", "Al", "Al", "Al", "N", "N", "N", "N", "N", "Ga", "Ga", "Ga", "Ga", "Ga", "N", "N", "N", "N", "N", "Al", "Al", "Al", "Al", "Al", "N", "N", "N", "N", "N", "Ga", "Ga", "Ga", "Ga", "Ga", "N", "N", "N", "N", "N", "Al", "Al", "Al", "Al", "Al", "N", "N", "N", "N", "N", "Ga", "Ga", "Ga", "Ga", "Ga", "N", "N", "N", "N", "N", "Al", "Al", "Al", "Al", "Al", "N", "N", "N", "N", "N", "Ga", "Ga", "Ga", "Ga", "Ga", "Ni", "Ni", "Zn", "Zn", "Zn", "Zn", "Zn", "Zn", "Ni", "Ni", "Ni", "Ni", "Ni", "Ni", "Zn", "Zn", "Zn", "Zn", "Zn", "Zn", "Ni", "Ni", "Ni", "Ni", "Ni", "Ni", "Zn", "Zn", "Zn", "Zn", "Zn", "Zn", "Ni", "Ni", "Ni", "Ni", "Ni", "Ni"], "cartesian_positions_angstrom": [[-3.141, 0.062, -15.729], [-0.508, 0.062, -15.711], [-5.769, 0.062, -15.71], [-5.753, 2.785, -15.681], [-0.523, 2.785, -15.679], [-3.14, 2.785, -15.67], [-1.825, 4.203, -14.082], [-4.452, -1.247, -14.08], [-1.828, 1.365, -14.078], [-4.45, 1.367, -14.076], [-7.068, 1.423, -14.07], [-7.071, -1.304, -14.069], [-3.135, 2.798, -12.518], [-0.627, 2.796, -12.479], [-5.646, 2.795, -12.474], [-5.865, 0.061, -12.442], [-0.413, 0.061, -12.441], [-3.141, 0.054, -12.437], [-1.568, 2.729, -10.594], [-4.723, 2.729, -10.589], [-0.009, -0.007, -10.494], [-6.282, -0.007, -10.495], [-3.145, -0.016, -10.47], [-3.145, 1.803, -9.869], [-7.862, -0.921, -9.852], [-6.292, 1.803, -9.85], [-1.574, 4.52, -9.844], [-4.717, -0.928, -9.843], [-3.145, 1.822, -7.914], [-0.005, 1.818, -7.898], [-6.286, 1.818, -7.897], [-1.572, 4.533, -7.89], [-4.719, -0.915, -7.889], [-3.146, -0.001, -7.325], [-0.0, -0.001, -7.32], [-6.291, -0.001, -7.319], [-1.573, 2.724, -7.313], [-4.717, 2.724, -7.313], [-6.292, 0.0, -5.429], [-3.146, 0.003, -5.433], [-4.718, 2.722, -5.425], [-0.001, 0.001, -5.429], [-1.575, 2.722, -5.425], [-7.864, -0.908, -4.759], [-4.718, -0.907, -4.761], [-6.292, 1.816, -4.759], [-1.574, 4.541, -4.761], [-3.146, 1.815, -4.756], [-7.864, -0.908, -2.798], [-4.718, -0.908, -2.798], [-6.291, 1.816, -2.798], [-1.573, 4.54, -2.798], [-3.145, 1.816, -2.798], [-6.291, 0.0, -2.226], [-3.145, 0.0, -2.226], [-4.718, 2.724, -2.226], [0.0, 0.0, -2.226], [-1.573, 2.724, -2.226], [-6.291, 0.0, -0.334], [-3.145, 0.0, -0.334], [-4.718, 2.724, -0.334], [0.0, 0.0, -0.334], [-1.573, 2.724, -0.334], [-7.864, -0.908, 0.334], [-4.718, -0.908, 0.334], [-6.291, 1.816, 0.334], [-1.573, 4.54, 0.334], [-3.145, 1.816, 0.334], [-7.864, -0.908, 2.3], [-4.718, -0.908, 2.3], [-6.291, 1.816, 2.3], [-1.573, 4.54, 2.3], [-3.145, 1.816, 2.3], [-6.291, 0.0, 2.872], [-3.145, 0.0, 2.872], [-4.718, 2.724, 2.872], [0.0, 0.0, 2.872], [-1.573, 2.724, 2.872], [-6.294, -0.0, 4.775], [-3.144, -0.0, 4.775], [-4.719, 2.724, 4.778], [-0.004, 0.003, 4.771], [-1.571, 2.726, 4.771], [-7.867, -0.909, 5.428], [-4.719, -0.904, 5.419], [-6.299, 1.818, 5.418], [-1.57, 4.539, 5.428], [-3.139, 1.818, 5.418], [-6.304, 1.818, 7.395], [-3.132, 1.818, 7.395], [-0.004, 1.814, 7.406], [-1.568, 4.538, 7.407], [-4.718, -0.905, 7.407], [-4.718, 2.707, 7.91], [-3.133, 0.006, 7.942], [-6.304, 0.006, 7.942], [-0.007, 0.005, 7.976], [-1.565, 2.729, 7.976], [-4.719, 2.681, 9.806], [-3.126, 0.005, 9.841], [-6.317, 0.004, 9.842], [-0.014, 0.013, 9.894], [-1.562, 2.737, 9.894], [-4.721, -0.977, 10.345], [-6.297, 1.869, 10.539], [-3.142, 1.87, 10.54], [-1.547, 4.531, 10.617], [-0.031, 1.806, 10.62], [-3.337, 0.026, 11.942], [-6.104, 0.028, 11.945], [-4.722, 1.492, 13.27], [-2.059, 1.47, 13.292], [-7.384, 1.47, 13.297], [-2.045, 4.077, 13.305], [-7.398, -1.372, 13.304], [-4.721, -1.39, 13.309], [-3.397, 0.054, 14.84], [-6.044, 0.052, 14.84], [-3.412, 2.776, 14.921], [-6.03, 2.777, 14.921], [-0.795, 2.776, 14.926], [-0.784, 0.053, 14.927], [-4.721, -1.285, 16.502], [-4.72, 1.389, 16.499], [-2.111, 4.149, 16.522], [-7.33, -1.299, 16.523], [-7.332, 1.403, 16.522], [-2.109, 1.404, 16.524], [-3.419, 2.774, 18.112], [-6.021, 2.772, 18.113], [-0.785, 0.049, 18.12], [-3.416, 0.052, 18.138], [-6.024, 0.054, 18.138], [-0.79, 2.777, 18.12], [-2.101, 1.416, 19.725], [-4.722, 1.417, 19.74], [-7.34, 1.415, 19.735], [-2.097, 4.135, 19.731], [-4.718, -1.315, 19.733], [-7.34, -1.313, 19.724], [-3.407, 2.774, 21.343], [-6.03, 2.785, 21.344], [-0.788, 0.061, 21.339], [-3.407, 0.049, 21.343], [-6.029, 0.038, 21.345], [-0.787, 2.762, 21.34]]}, "structure_relaxed_in_r2scan": {"lattice_angstrom": [[0.0, 5.448, 0.0], [-7.864, -2.724, 0.0], [3.671, -1.355, 38.694]], "species": ["Zn", "Zn", "Zn", "Zn", "Zn", "Zn", "Ni", "Ni", "Ni", "Ni", "Ni", "Ni", "Zn", "Zn", "Zn", "Zn", "Zn", "Zn", "N", "N", "N", "N", "N", "Ga", "Ga", "Ga", "Ga", "Ga", "N", "N", "N", "N", "N", "Al", "Al", "Al", "Al", "Al", "N", "N", "N", "N", "N", "Ga", "Ga", "Ga", "Ga", "Ga", "N", "N", "N", "N", "N", "Al", "Al", "Al", "Al", "Al", "N", "N", "N", "N", "N", "Ga", "Ga", "Ga", "Ga", "Ga", "N", "N", "N", "N", "N", "Al", "Al", "Al", "Al", "Al", "N", "N", "N", "N", "N", "Ga", "Ga", "Ga", "Ga", "Ga", "N", "N", "N", "N", "N", "Al", "Al", "Al", "Al", "Al", "N", "N", "N", "N", "N", "Ga", "Ga", "Ga", "Ga", "Ga", "Ni", "Ni", "Zn", "Zn", "Zn", "Zn", "Zn", "Zn", "Ni", "Ni", "Ni", "Ni", "Ni", "Ni", "Zn", "Zn", "Zn", "Zn", "Zn", "Zn", "Ni", "Ni", "Ni", "Ni", "Ni", "Ni", "Zn", "Zn", "Zn", "Zn", "Zn", "Zn", "Ni", "Ni", "Ni", "Ni", "Ni", "Ni"], "cartesian_positions_angstrom": [[-3.149, 0.062, -15.729], [-0.509, 0.061, -15.706], [-5.78, 0.063, -15.71], [-5.76, 2.784, -15.674], [-0.531, 2.786, -15.67], [-3.153, 2.785, -15.662], [-1.831, 4.206, -14.082], [-4.469, -1.24, -14.076], [-1.833, 1.364, -14.072], [-4.462, 1.362, -14.068], [-7.072, 1.421, -14.056], [-7.077, -1.3, -14.056], [-3.146, 2.799, -12.569], [-0.65, 2.797, -12.476], [-5.644, 2.791, -12.471], [-5.881, 0.061, -12.433], [-0.413, 0.056, -12.44], [-3.145, 0.049, -12.44], [-1.554, 2.731, -10.569], [-4.732, 2.732, -10.568], [-0.013, -0.002, -10.48], [-6.274, -0.003, -10.474], [-3.143, -0.01, -10.465], [-3.143, 1.809, -9.885], [-7.856, -0.918, -9.85], [-6.296, 1.807, -9.85], [-1.574, 4.525, -9.847], [-4.712, -0.923, -9.846], [-3.145, 1.824, -7.906], [-0.001, 1.82, -7.881], [-6.288, 1.82, -7.881], [-1.571, 4.535, -7.876], [-4.716, -0.913, -7.875], [-3.144, 0.003, -7.327], [-0.0, 0.001, -7.318], [-6.288, 0.0, -7.319], [-1.574, 2.724, -7.316], [-4.715, 2.724, -7.316], [-6.291, 0.0, -5.419], [-3.145, 0.003, -5.424], [-4.716, 2.723, -5.418], [0.001, 0.0, -5.419], [-1.574, 2.723, -5.418], [-7.863, -0.908, -4.763], [-4.716, -0.907, -4.766], [-6.29, 1.816, -4.763], [-1.573, 4.541, -4.765], [-3.145, 1.815, -4.761], [-7.864, -0.908, -2.798], [-4.718, -0.908, -2.798], [-6.291, 1.816, -2.798], [-1.573, 4.54, -2.798], [-3.145, 1.816, -2.798], [-6.291, 0.0, -2.226], [-3.145, 0.0, -2.226], [-4.718, 2.724, -2.226], [0.0, 0.0, -2.226], [-1.573, 2.724, -2.226], [-6.291, 0.0, -0.334], [-3.145, 0.0, -0.334], [-4.718, 2.724, -0.334], [0.0, 0.0, -0.334], [-1.573, 2.724, -0.334], [-7.864, -0.908, 0.334], [-4.718, -0.908, 0.334], [-6.291, 1.816, 0.334], [-1.573, 4.54, 0.334], [-3.145, 1.816, 0.334], [-7.864, -0.908, 2.3], [-4.718, -0.908, 2.3], [-6.291, 1.816, 2.3], [-1.573, 4.54, 2.3], [-3.145, 1.816, 2.3], [-6.291, 0.0, 2.872], [-3.145, 0.0, 2.872], [-4.718, 2.724, 2.872], [0.0, 0.0, 2.872], [-1.573, 2.724, 2.872], [-6.294, -0.005, 4.766], [-3.144, -0.005, 4.766], [-4.719, 2.717, 4.768], [-0.004, -0.003, 4.763], [-1.571, 2.721, 4.763], [-7.868, -0.916, 5.431], [-4.719, -0.911, 5.421], [-6.299, 1.812, 5.423], [-1.571, 4.532, 5.431], [-3.139, 1.812, 5.424], [-6.305, 1.806, 7.384], [-3.135, 1.806, 7.385], [-0.006, 1.802, 7.391], [-1.571, 4.527, 7.391], [-4.72, -0.917, 7.383], [-4.72, 2.698, 7.926], [-3.138, -0.01, 7.952], [-6.303, -0.01, 7.952], [-0.011, -0.007, 7.987], [-1.565, 2.718, 7.988], [-4.72, 2.665, 9.809], [-3.13, -0.025, 9.827], [-6.314, -0.025, 9.827], [-0.023, -0.01, 9.89], [-1.554, 2.715, 9.89], [-4.722, -0.997, 10.397], [-6.306, 1.838, 10.547], [-3.134, 1.838, 10.549], [-1.561, 4.509, 10.64], [-0.018, 1.783, 10.644], [-3.34, 0.034, 11.967], [-6.103, 0.037, 11.969], [-4.722, 1.492, 13.306], [-2.093, 1.494, 13.329], [-7.348, 1.494, 13.336], [-2.016, 4.124, 13.337], [-7.422, -1.328, 13.332], [-4.72, -1.369, 13.338], [-3.401, 0.068, 14.896], [-6.038, 0.064, 14.898], [-3.416, 2.803, 14.956], [-6.022, 2.805, 14.958], [-0.801, 2.795, 14.97], [-0.773, 0.077, 14.971], [-4.719, -1.266, 16.556], [-4.718, 1.411, 16.544], [-2.114, 4.169, 16.568], [-7.324, -1.278, 16.57], [-7.328, 1.421, 16.564], [-2.11, 1.424, 16.564], [-3.415, 2.792, 18.16], [-6.024, 2.788, 18.162], [-0.789, 0.068, 18.158], [-3.417, 0.074, 18.191], [-6.02, 0.078, 18.192], [-0.784, 2.798, 18.16], [-2.099, 1.434, 19.781], [-4.722, 1.436, 19.803], [-7.341, 1.434, 19.795], [-2.094, 4.154, 19.786], [-4.715, -1.297, 19.79], [-7.34, -1.294, 19.778], [-3.406, 2.794, 21.406], [-6.028, 2.807, 21.41], [-0.787, 0.08, 21.402], [-3.406, 0.067, 21.408], [-6.029, 0.056, 21.413], [-0.789, 2.782, 21.403]]}}, {"contact_face": "(100)", "contact_strains_percent": [1.3, -1.6], "area_angstrom2": 34.3, "formula": "Al16Ga20N36Ni18Zn20", "electron_barrier_eV": 1.08, "hole_barrier_eV": 3.1, "interface_energy_J_per_m2": 1.71, "rough_electron_barrier_at_the_opposite_face_eV": 3.0, "k_mesh": [6, 6, 1], "largest_force_eV_per_angstrom": 0.08, "relaxation_settled": true, "thickest_mixed_layer_angstrom": 0.0, "contact_atoms": 38, "contact_atoms_over_3.6_angstrom_from_the_semiconductors": 28, "structure_from_the_learned_potential": {"lattice_angstrom": [[6.291, 0.0, 0.0], [-3.145, 5.448, 0.0], [-3.928, 1.378, 36.597]], "species": ["Zn", "Zn", "Zn", "Zn", "Ni", "Ni", "Ni", "Ni", "Zn", "Zn", "Zn", "Zn", "N", "N", "N", "N", "Ga", "Ga", "Ga", "Ga", "N", "N", "N", "N", "Al", "Al", "Al", "Al", "N", "N", "N", "N", "Ga", "Ga", "Ga", "Ga", "N", "N", "N", "N", "Al", "Al", "Al", "Al", "N", "N", "N", "N", "Ga", "Ga", "Ga", "Ga", "N", "N", "N", "N", "Al", "Al", "Al", "Al", "N", "N", "N", "N", "Ga", "Ga", "Ga", "Ga", "N", "N", "N", "N", "Al", "Al", "Al", "Al", "N", "N", "N", "N", "Ga", "Ga", "Ga", "Ga", "Ni", "Ni", "Zn", "Zn", "Zn", "Zn", "Ni", "Ni", "Ni", "Ni", "Zn", "Zn", "Zn", "Zn", "Ni", "Ni", "Ni", "Ni", "Zn", "Zn", "Zn", "Zn", "Ni", "Ni", "Ni", "Ni"], "cartesian_positions_angstrom": [[3.929, 0.054, -15.269], [0.784, 0.053, -15.268], [0.775, 2.778, -15.267], [3.92, 2.778, -15.267], [-0.794, 4.139, -13.963], [-0.792, 1.414, -13.963], [2.352, 1.413, -13.963], [2.35, 4.14, -13.963], [4.166, 2.78, -12.429], [3.693, 0.055, -12.431], [0.547, 0.056, -12.431], [1.02, 2.78, -12.429], [4.664, 2.724, -10.5], [-3.093, 5.448, -10.5], [1.519, 2.724, -10.5], [3.198, -0.0, -10.5], [-1.526, 4.534, -9.856], [3.098, 1.809, -9.855], [-0.047, 1.809, -9.855], [1.619, 4.534, -9.856], [-1.559, 4.539, -7.889], [-0.014, 1.815, -7.889], [3.131, 1.815, -7.889], [1.587, 4.539, -7.889], [-3.136, 5.447, -7.321], [4.708, 2.723, -7.321], [1.563, 2.723, -7.321], [0.01, 5.447, -7.321], [0.003, 0.0, -5.425], [-1.578, 2.724, -5.425], [3.148, 0.0, -5.425], [1.568, 2.724, -5.425], [1.575, 4.54, -4.764], [3.142, 1.816, -4.764], [-1.571, 4.54, -4.764], [-0.004, 1.816, -4.764], [1.573, 4.54, -2.798], [3.145, 1.816, -2.798], [-1.573, 4.54, -2.798], [0.0, 1.816, -2.798], [0.0, 0.0, -2.226], [-1.573, 2.724, -2.226], [3.145, 0.0, -2.226], [1.573, 2.724, -2.226], [0.0, 0.0, -0.334], [-1.573, 2.724, -0.334], [3.145, 0.0, -0.334], [1.573, 2.724, -0.334], [1.573, 4.54, 0.334], [3.145, 1.816, 0.334], [-1.573, 4.54, 0.334], [0.0, 1.816, 0.334], [1.573, 4.54, 2.3], [3.145, 1.816, 2.3], [-1.573, 4.54, 2.3], [0.0, 1.816, 2.3], [0.0, 0.0, 2.872], [-1.573, 2.724, 2.872], [3.145, 0.0, 2.872], [1.573, 2.724, 2.872], [-0.001, 0.002, 4.777], [-1.574, 2.724, 4.776], [3.144, 0.002, 4.777], [1.571, 2.724, 4.776], [1.572, 4.54, 5.418], [3.144, 1.819, 5.421], [-1.574, 4.54, 5.418], [-0.001, 1.819, 5.421], [1.573, 4.538, 7.4], [-1.572, 4.538, 7.4], [3.146, 1.82, 7.408], [0.0, 1.82, 7.408], [1.573, 2.728, 7.951], [-1.573, 2.728, 7.951], [0.0, -0.002, 7.935], [3.146, -0.002, 7.935], [-0.001, 5.44, 9.841], [3.144, 5.44, 9.841], [1.57, 2.727, 9.866], [-1.576, 2.727, 9.866], [3.142, 1.772, 10.504], [-0.003, 1.772, 10.504], [1.572, 4.584, 10.536], [-1.574, 4.584, 10.536], [-1.578, 2.773, 12.03], [1.568, 2.773, 12.03], [-0.007, 4.234, 13.156], [3.139, 4.234, 13.156], [-0.006, 1.358, 13.219], [3.139, 1.358, 13.219], [1.565, 2.81, 14.542], [-1.58, 2.81, 14.542], [4.711, 0.067, 14.596], [1.566, 0.067, 14.596], [3.14, 1.443, 15.917], [-0.006, 1.443, 15.917], [3.14, 4.155, 15.917], [-0.006, 4.155, 15.917], [1.567, 2.797, 17.254], [-1.578, 2.797, 17.254], [4.712, 0.072, 17.276], [1.567, 0.072, 17.276], [3.14, 1.436, 18.616], [-0.005, 1.436, 18.616], [3.141, 4.156, 18.617], [-0.004, 4.156, 18.617], [1.568, 2.794, 19.951], [-1.578, 2.794, 19.95], [4.713, 0.07, 19.952], [1.568, 0.07, 19.952]]}, "structure_relaxed_in_r2scan": {"lattice_angstrom": [[6.291, 0.0, 0.0], [-3.145, 5.448, 0.0], [-3.939, 1.39, 36.634]], "species": ["Zn", "Zn", "Zn", "Zn", "Ni", "Ni", "Ni", "Ni", "Zn", "Zn", "Zn", "Zn", "N", "N", "N", "N", "Ga", "Ga", "Ga", "Ga", "N", "N", "N", "N", "Al", "Al", "Al", "Al", "N", "N", "N", "N", "Ga", "Ga", "Ga", "Ga", "N", "N", "N", "N", "Al", "Al", "Al", "Al", "N", "N", "N", "N", "Ga", "Ga", "Ga", "Ga", "N", "N", "N", "N", "Al", "Al", "Al", "Al", "N", "N", "N", "N", "Ga", "Ga", "Ga", "Ga", "N", "N", "N", "N", "Al", "Al", "Al", "Al", "N", "N", "N", "N", "Ga", "Ga", "Ga", "Ga", "Ni", "Ni", "Zn", "Zn", "Zn", "Zn", "Ni", "Ni", "Ni", "Ni", "Zn", "Zn", "Zn", "Zn", "Ni", "Ni", "Ni", "Ni", "Zn", "Zn", "Zn", "Zn", "Ni", "Ni", "Ni", "Ni"], "cartesian_positions_angstrom": [[3.935, 0.052, -15.245], [0.79, 0.052, -15.245], [0.782, 2.782, -15.244], [3.928, 2.782, -15.244], [-0.785, 4.14, -13.922], [-0.787, 1.416, -13.928], [2.358, 1.416, -13.928], [2.36, 4.14, -13.922], [4.144, 2.783, -12.418], [3.718, 0.058, -12.418], [0.573, 0.058, -12.418], [0.999, 2.783, -12.418], [4.655, 2.727, -10.495], [-3.085, 5.452, -10.495], [1.51, 2.727, -10.495], [3.206, 0.004, -10.495], [-1.52, 4.535, -9.858], [3.09, 1.811, -9.858], [-0.055, 1.811, -9.858], [1.626, 4.535, -9.858], [-1.556, 4.54, -7.88], [-0.017, 1.816, -7.879], [3.128, 1.816, -7.879], [1.589, 4.54, -7.88], [-3.135, 5.448, -7.322], [4.706, 2.724, -7.322], [1.561, 2.724, -7.322], [0.011, 5.448, -7.322], [0.004, -0.0, -5.418], [-1.578, 2.724, -5.417], [3.15, -0.0, -5.418], [1.568, 2.724, -5.417], [1.576, 4.54, -4.769], [3.142, 1.816, -4.769], [-1.569, 4.54, -4.769], [-0.004, 1.816, -4.769], [1.573, 4.54, -2.798], [3.145, 1.816, -2.798], [-1.573, 4.54, -2.798], [0.0, 1.816, -2.798], [0.0, 0.0, -2.226], [-1.573, 2.724, -2.226], [3.145, 0.0, -2.226], [1.573, 2.724, -2.226], [0.0, 0.0, -0.334], [-1.573, 2.724, -0.334], [3.145, 0.0, -0.334], [1.573, 2.724, -0.334], [1.573, 4.54, 0.334], [3.145, 1.816, 0.334], [-1.573, 4.54, 0.334], [0.0, 1.816, 0.334], [1.573, 4.54, 2.3], [3.145, 1.816, 2.3], [-1.573, 4.54, 2.3], [0.0, 1.816, 2.3], [0.0, 0.0, 2.872], [-1.573, 2.724, 2.872], [3.145, 0.0, 2.872], [1.573, 2.724, 2.872], [-0.001, -0.0, 4.773], [-1.574, 2.722, 4.77], [3.144, -0.0, 4.773], [1.572, 2.722, 4.77], [1.572, 4.536, 5.422], [3.144, 1.816, 5.426], [-1.574, 4.536, 5.422], [-0.001, 1.816, 5.426], [1.571, 4.531, 7.389], [-1.574, 4.531, 7.389], [3.143, 1.815, 7.396], [-0.002, 1.815, 7.396], [1.57, 2.721, 7.971], [-1.575, 2.721, 7.971], [-0.002, -0.008, 7.946], [3.144, -0.008, 7.946], [-0.002, 5.425, 9.835], [3.144, 5.425, 9.835], [1.569, 2.704, 9.867], [-1.576, 2.704, 9.867], [3.142, 1.749, 10.536], [-0.004, 1.749, 10.536], [1.572, 4.572, 10.564], [-1.574, 4.572, 10.564], [-1.579, 2.783, 12.025], [1.567, 2.783, 12.025], [-0.007, 4.24, 13.171], [3.139, 4.24, 13.171], [-0.006, 1.381, 13.243], [3.139, 1.381, 13.243], [1.565, 2.821, 14.567], [-1.58, 2.821, 14.567], [4.712, 0.072, 14.603], [1.566, 0.072, 14.603], [3.14, 1.441, 15.938], [-0.005, 1.441, 15.938], [3.138, 4.174, 15.945], [-0.008, 4.174, 15.945], [1.566, 2.806, 17.271], [-1.58, 2.806, 17.271], [4.712, 0.085, 17.317], [1.566, 0.085, 17.317], [3.138, 1.451, 18.654], [-0.008, 1.451, 18.654], [3.14, 4.163, 18.653], [-0.006, 4.163, 18.653], [1.566, 2.808, 19.998], [-1.58, 2.808, 19.998], [4.711, 0.082, 20.001], [1.566, 0.082, 20.001]]}}, {"contact_face": "(001)", "contact_strains_percent": [5.1, -3.4], "area_angstrom2": 51.4, "formula": "Al24Ga30N54Ni30Zn35", "electron_barrier_eV": 1.73, "hole_barrier_eV": 2.46, "interface_energy_J_per_m2": 1.43, "rough_electron_barrier_at_the_opposite_face_eV": 2.34, "k_mesh": [4, 4, 1], "largest_force_eV_per_angstrom": 0.101, "relaxation_settled": true, "thickest_mixed_layer_angstrom": 0.0, "contact_atoms": 65, "contact_atoms_over_3.6_angstrom_from_the_semiconductors": 49, "structure_from_the_learned_potential": {"lattice_angstrom": [[-6.291, 0.0, 0.0], [1.573, -8.172, 0.0], [-1.49, -0.15, 38.388]], "species": ["Zn", "Zn", "Zn", "Zn", "Zn", "Zn", "Zn", "Ni", "Ni", "Ni", "Ni", "Ni", "Ni", "Ni", "Zn", "Zn", "Zn", "Zn", "Zn", "Zn", "Zn", "N", "N", "N", "N", "N", "N", "Ga", "Ga", "Ga", "Ga", "Ga", "Ga", "N", "N", "N", "N", "N", "N", "Al", "Al", "Al", "Al", "Al", "Al", "N", "N", "N", "N", "N", "N", "Ga", "Ga", "Ga", "Ga", "Ga", "Ga", "N", "N", "N", "N", "N", "N", "Al", "Al", "Al", "Al", "Al", "Al", "N", "N", "N", "N", "N", "N", "Ga", "Ga", "Ga", "Ga", "Ga", "Ga", "N", "N", "N", "N", "N", "N", "Al", "Al", "Al", "Al", "Al", "Al", "N", "N", "N", "N", "N", "N", "Ga", "Ga", "Ga", "Ga", "Ga", "Ga", "N", "N", "N", "N", "N", "N", "Al", "Al", "Al", "Al", "Al", "Al", "N", "N", "N", "N", "N", "N", "Ga", "Ga", "Ga", "Ga", "Ga", "Ga", "Ni", "Ni", "Zn", "Zn", "Zn", "Zn", "Zn", "Zn", "Zn", "Ni", "Ni", "Ni", "Ni", "Ni", "Ni", "Ni", "Zn", "Zn", "Zn", "Zn", "Zn", "Zn", "Zn", "Ni", "Ni", "Ni", "Ni", "Ni", "Ni", "Ni", "Zn", "Zn", "Zn", "Zn", "Zn", "Zn", "Zn", "Ni", "Ni", "Ni", "Ni", "Ni", "Ni", "Ni"], "cartesian_positions_angstrom": [[-0.152, -5.326, -15.692], [-1.49, -2.977, -15.69], [1.197, -7.664, -15.676], [-2.839, -0.631, -15.668], [-5.311, -1.825, -15.646], [-2.621, -6.475, -15.638], [-3.966, -4.155, -15.628], [0.37, -3.608, -14.07], [-4.581, -5.946, -14.064], [-2.006, -4.694, -14.064], [-3.354, -2.365, -14.062], [-0.94, -1.245, -14.071], [-0.694, -7.048, -14.064], [-4.755, -0.07, -14.052], [-3.972, -4.168, -12.513], [-2.703, -6.383, -12.475], [-5.242, -1.943, -12.472], [-2.915, -0.513, -12.442], [1.268, -7.789, -12.437], [-1.517, -2.912, -12.436], [-0.124, -5.362, -12.433], [-3.151, -5.459, -10.606], [-4.728, -2.723, -10.59], [-3.134, -0.013, -10.51], [1.567, -8.16, -10.499], [-1.558, -2.724, -10.476], [0.003, -5.438, -10.472], [-3.135, -3.627, -9.874], [-4.711, -0.899, -9.856], [-1.562, -6.358, -9.855], [-4.707, -6.343, -9.85], [0.016, -3.624, -9.844], [-1.558, -0.908, -9.832], [-3.152, -3.637, -7.916], [-1.579, -6.357, -7.9], [-4.719, -0.912, -7.9], [-4.714, -6.354, -7.893], [0.005, -3.63, -7.888], [-1.572, -0.908, -7.88], [-1.573, -2.726, -7.322], [0.001, -5.448, -7.322], [1.574, -8.171, -7.317], [-3.147, -0.002, -7.318], [-4.719, -2.725, -7.316], [-3.147, -5.448, -7.316], [-3.146, -5.446, -5.427], [-4.717, -2.724, -5.427], [-0.002, -5.449, -5.43], [-1.576, -2.726, -5.43], [-1.575, -8.171, -5.427], [0.0, 0.001, -5.426], [-4.719, -6.355, -4.76], [-0.001, -3.632, -4.762], [-1.573, -6.355, -4.759], [-3.146, -3.631, -4.757], [-4.719, -0.907, -4.758], [-1.574, -0.908, -4.762], [-4.718, -6.356, -2.798], [0.0, -3.632, -2.798], [-1.573, -6.356, -2.798], [-3.145, -3.632, -2.798], [-4.718, -0.908, -2.798], [-1.573, -0.908, -2.798], [-3.145, -5.448, -2.226], [-4.718, -2.724, -2.226], [0.0, -5.448, -2.226], [-1.573, -2.724, -2.226], [-1.573, -8.172, -2.226], [0.0, 0.0, -2.226], [-3.145, -5.448, -0.334], [-4.718, -2.724, -0.334], [0.0, -5.448, -0.334], [-1.573, -2.724, -0.334], [-1.573, -8.172, -0.334], [0.0, 0.0, -0.334], [-4.718, -6.356, 0.334], [0.0, -3.632, 0.334], [-1.573, -6.356, 0.334], [-3.145, -3.632, 0.334], [-4.718, -0.908, 0.334], [-1.573, -0.908, 0.334], [-4.718, -6.356, 2.3], [0.0, -3.632, 2.3], [-1.573, -6.356, 2.3], [-3.145, -3.632, 2.3], [-4.718, -0.908, 2.3], [-1.573, -0.908, 2.3], [-3.145, -5.448, 2.872], [-4.718, -2.724, 2.872], [0.0, -5.448, 2.872], [-1.573, -2.724, 2.872], [-1.573, -8.172, 2.872], [0.0, 0.0, 2.872], [-3.148, -5.448, 4.769], [-4.721, -2.723, 4.775], [0.0, -5.447, 4.771], [-1.576, -2.726, 4.773], [-1.572, -8.169, 4.775], [0.001, 0.002, 4.775], [-4.718, -6.352, 5.426], [-0.002, -3.633, 5.425], [-1.574, -6.348, 5.422], [-3.149, -3.635, 5.424], [-4.717, -0.907, 5.423], [-1.571, -0.91, 5.417], [-1.572, -6.343, 7.391], [-3.154, -3.638, 7.399], [-1.568, -0.913, 7.395], [-4.717, -6.356, 7.404], [-0.004, -3.634, 7.405], [-4.71, -0.905, 7.412], [1.57, -8.169, 7.94], [-4.722, -2.731, 7.946], [-1.554, -8.149, 7.93], [-1.585, -2.732, 7.947], [0.0, -5.451, 7.966], [-3.145, -5.451, 7.976], [-1.52, -8.12, 9.831], [-1.61, -2.747, 9.854], [1.568, -8.166, 9.845], [-4.728, -2.725, 9.852], [0.002, -5.453, 9.872], [-3.144, -5.457, 9.886], [-4.639, -0.851, 10.372], [-0.06, -3.657, 10.518], [-1.611, -0.946, 10.509], [-4.721, -6.323, 10.569], [-3.143, -3.667, 10.583], [-1.559, -6.335, 10.65], [-4.839, -2.588, 11.949], [-6.248, -0.163, 11.95], [-0.348, -7.688, 13.136], [-1.638, -5.476, 13.134], [-0.607, -2.086, 13.182], [-2.938, -3.219, 13.212], [-4.247, -0.676, 13.232], [0.766, -4.417, 13.249], [-4.048, -6.5, 13.25], [0.006, -0.204, 14.673], [-4.883, -2.55, 14.693], [-2.419, -1.367, 14.751], [-1.124, -3.763, 14.823], [-2.16, -7.175, 14.848], [0.244, -6.06, 14.873], [-3.528, -4.884, 14.876], [-0.502, -1.949, 16.337], [-4.354, -0.812, 16.344], [-4.118, -6.676, 16.382], [-5.459, -4.262, 16.378], [-2.995, -3.09, 16.394], [-0.284, -7.835, 16.408], [-1.639, -5.462, 16.461], [-2.425, -1.382, 17.996], [-6.24, -0.234, 17.976], [-2.211, -7.25, 17.973], [-1.068, -3.68, 17.969], [-4.901, -2.534, 17.972], [0.289, -6.05, 17.959], [-3.568, -4.881, 17.953], [-4.339, -0.808, 19.57], [-0.284, -7.79, 19.555], [-4.111, -6.638, 19.547], [-2.992, -3.143, 19.556], [-0.51, -1.959, 19.572], [-1.638, -5.463, 19.533], [-5.459, -4.296, 19.549], [-2.419, -1.382, 21.129], [-6.241, -0.208, 21.158], [-2.204, -7.215, 21.125], [-1.066, -3.72, 21.137], [-4.901, -2.559, 21.158], [0.281, -6.044, 21.144], [-3.559, -4.892, 21.138]]}, "structure_relaxed_in_r2scan": {"lattice_angstrom": [[-6.291, 0.0, 0.0], [1.573, -8.172, 0.0], [-1.506, -0.168, 38.451]], "species": ["Zn", "Zn", "Zn", "Zn", "Zn", "Zn", "Zn", "Ni", "Ni", "Ni", "Ni", "Ni", "Ni", "Ni", "Zn", "Zn", "Zn", "Zn", "Zn", "Zn", "Zn", "N", "N", "N", "N", "N", "N", "Ga", "Ga", "Ga", "Ga", "Ga", "Ga", "N", "N", "N", "N", "N", "N", "Al", "Al", "Al", "Al", "Al", "Al", "N", "N", "N", "N", "N", "N", "Ga", "Ga", "Ga", "Ga", "Ga", "Ga", "N", "N", "N", "N", "N", "N", "Al", "Al", "Al", "Al", "Al", "Al", "N", "N", "N", "N", "N", "N", "Ga", "Ga", "Ga", "Ga", "Ga", "Ga", "N", "N", "N", "N", "N", "N", "Al", "Al", "Al", "Al", "Al", "Al", "N", "N", "N", "N", "N", "N", "Ga", "Ga", "Ga", "Ga", "Ga", "Ga", "N", "N", "N", "N", "N", "N", "Al", "Al", "Al", "Al", "Al", "Al", "N", "N", "N", "N", "N", "N", "Ga", "Ga", "Ga", "Ga", "Ga", "Ga", "Ni", "Ni", "Zn", "Zn", "Zn", "Zn", "Zn", "Zn", "Zn", "Ni", "Ni", "Ni", "Ni", "Ni", "Ni", "Ni", "Zn", "Zn", "Zn", "Zn", "Zn", "Zn", "Zn", "Ni", "Ni", "Ni", "Ni", "Ni", "Ni", "Ni", "Zn", "Zn", "Zn", "Zn", "Zn", "Zn", "Zn", "Ni", "Ni", "Ni", "Ni", "Ni", "Ni", "Ni"], "cartesian_positions_angstrom": [[-0.154, -5.329, -15.691], [-1.493, -2.977, -15.694], [1.192, -7.663, -15.677], [-2.841, -0.623, -15.671], [-5.312, -1.821, -15.642], [-2.625, -6.473, -15.629], [-3.968, -4.153, -15.615], [0.361, -3.595, -14.07], [-4.592, -5.957, -14.063], [-1.997, -4.692, -14.059], [-3.348, -2.343, -14.058], [-0.943, -1.239, -14.062], [-0.7, -7.054, -14.049], [-4.761, -0.072, -14.037], [-3.97, -4.166, -12.578], [-2.716, -6.361, -12.472], [-5.232, -1.955, -12.466], [-2.932, -0.499, -12.428], [1.275, -7.788, -12.432], [-1.524, -2.914, -12.44], [-0.117, -5.357, -12.438], [-3.143, -5.47, -10.582], [-4.738, -2.709, -10.569], [-3.13, -0.02, -10.489], [1.56, -8.155, -10.485], [-1.563, -2.727, -10.474], [0.002, -5.437, -10.47], [-3.143, -3.63, -9.892], [-4.716, -0.892, -9.854], [-1.556, -6.36, -9.855], [-4.711, -6.34, -9.854], [0.009, -3.625, -9.85], [-1.559, -0.914, -9.832], [-3.154, -3.638, -7.912], [-1.575, -6.359, -7.886], [-4.72, -0.91, -7.886], [-4.715, -6.353, -7.881], [0.004, -3.631, -7.878], [-1.57, -0.912, -7.867], [-1.575, -2.729, -7.324], [0.001, -5.447, -7.321], [1.573, -8.17, -7.315], [-3.146, -0.003, -7.317], [-4.718, -2.725, -7.32], [-3.146, -5.448, -7.32], [-3.145, -5.445, -5.421], [-4.716, -2.724, -5.421], [-0.0, -5.448, -5.421], [-1.576, -2.727, -5.423], [-1.574, -8.171, -5.418], [0.001, 0.001, -5.417], [-4.718, -6.354, -4.763], [-0.001, -3.632, -4.765], [-1.573, -6.355, -4.763], [-3.146, -3.632, -4.76], [-4.718, -0.908, -4.762], [-1.573, -0.909, -4.765], [-4.718, -6.356, -2.798], [0.0, -3.632, -2.798], [-1.573, -6.356, -2.798], [-3.145, -3.632, -2.798], [-4.718, -0.908, -2.798], [-1.573, -0.908, -2.798], [-3.145, -5.448, -2.226], [-4.718, -2.724, -2.226], [0.0, -5.448, -2.226], [-1.573, -2.724, -2.226], [-1.573, -8.172, -2.226], [0.0, 0.0, -2.226], [-3.145, -5.448, -0.334], [-4.718, -2.724, -0.334], [0.0, -5.448, -0.334], [-1.573, -2.724, -0.334], [-1.573, -8.172, -0.334], [0.0, 0.0, -0.334], [-4.718, -6.356, 0.334], [0.0, -3.632, 0.334], [-1.573, -6.356, 0.334], [-3.145, -3.632, 0.334], [-4.718, -0.908, 0.334], [-1.573, -0.908, 0.334], [-4.718, -6.356, 2.3], [0.0, -3.632, 2.3], [-1.573, -6.356, 2.3], [-3.145, -3.632, 2.3], [-4.718, -0.908, 2.3], [-1.573, -0.908, 2.3], [-3.145, -5.448, 2.872], [-4.718, -2.724, 2.872], [0.0, -5.448, 2.872], [-1.573, -2.724, 2.872], [-1.573, -8.172, 2.872], [0.0, 0.0, 2.872], [-3.143, -5.444, 4.762], [-4.716, -2.719, 4.768], [0.006, -5.443, 4.764], [-1.57, -2.722, 4.766], [-1.567, -8.165, 4.767], [0.005, 0.005, 4.767], [-4.712, -6.349, 5.43], [0.002, -3.629, 5.43], [-1.569, -6.344, 5.426], [-3.144, -3.631, 5.428], [-4.711, -0.902, 5.426], [-1.567, -0.905, 5.422], [-1.563, -6.335, 7.382], [-3.145, -3.628, 7.386], [-1.56, -0.903, 7.385], [-4.706, -6.35, 7.389], [0.005, -3.626, 7.395], [-4.701, -0.896, 7.392], [1.582, -8.161, 7.953], [-4.712, -2.719, 7.957], [-1.547, -8.14, 7.944], [-1.576, -2.722, 7.959], [0.012, -5.446, 7.977], [-3.135, -5.44, 7.987], [-1.508, -8.099, 9.832], [-1.589, -2.731, 9.853], [1.597, -8.151, 9.836], [-4.704, -2.706, 9.842], [0.029, -5.448, 9.866], [-3.122, -5.436, 9.878], [-4.618, -0.838, 10.409], [-0.032, -3.653, 10.526], [-1.588, -0.922, 10.519], [-4.688, -6.315, 10.6], [-3.128, -3.646, 10.606], [-1.537, -6.307, 10.682], [-4.855, -2.581, 11.963], [-6.245, -0.164, 11.96], [-0.339, -7.751, 13.169], [-1.655, -5.556, 13.139], [-0.622, -2.078, 13.197], [-2.973, -3.275, 13.221], [-4.27, -0.687, 13.254], [0.722, -4.399, 13.255], [-4.12, -6.497, 13.269], [0.008, -0.218, 14.726], [-4.905, -2.566, 14.73], [-2.446, -1.398, 14.774], [-1.156, -3.79, 14.827], [-2.178, -7.194, 14.874], [0.224, -6.062, 14.89], [-3.54, -4.915, 14.908], [-0.533, -1.978, 16.361], [-4.365, -0.828, 16.385], [-4.139, -6.696, 16.431], [-5.474, -4.28, 16.414], [-3.013, -3.109, 16.438], [-0.305, -7.852, 16.436], [-1.656, -5.479, 16.501], [-2.439, -1.398, 18.037], [-6.266, -0.263, 18.013], [-2.227, -7.267, 18.014], [-1.079, -3.698, 18.009], [-4.931, -2.542, 18.01], [0.269, -6.071, 17.997], [-3.586, -4.893, 17.991], [-4.357, -0.826, 19.623], [-0.303, -7.803, 19.612], [-4.128, -6.657, 19.594], [-3.012, -3.162, 19.61], [-0.53, -1.976, 19.63], [-1.659, -5.478, 19.589], [-5.473, -4.312, 19.6], [-2.436, -1.398, 21.2], [-6.262, -0.22, 21.234], [-2.225, -7.229, 21.192], [-1.08, -3.738, 21.212], [-4.921, -2.575, 21.238], [0.264, -6.056, 21.218], [-3.58, -4.91, 21.213]]}}], "notes_on_the_results": {"notes": ["the search could add or remove atoms at the chemical potentials given, as if from a reservoir, and the interface energy includes what that gained; had the two crystals been their only source, with pure elements left over or the alloy's proportions shifted, the same cells would give 1.71 J/m², or less if those elements reacted in turn"]}, "run_times": ["structure search with the learned potential PET-MAD, 5 runs (110 to 199 atoms): 510 to 967 s each on 16 vCPUs (AMD EPYC).", "r²SCAN relaxation in our DFT code, 4 runs (110 to 199 atoms): 226 to 859 s each on 16 vCPUs (AMD EPYC, Intel Xeon).", "r²SCAN single point in our DFT code (199 atoms): 2,663 s on 16 vCPUs (Intel Xeon).", "r²SCAN single point in our DFT code, 3 runs (110 to 173 atoms): 201 to 345 s each on 16 vCPUs (Intel Xeon)."]}